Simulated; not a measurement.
{"title": "A matched pair for the selective deposition of P-doped Si: PCl₃, with no inhibitor, on Cl-terminated Si and on SiO₂", "precursor": "PCl₃ [phosphorus trichloride]", "series": ["Selective deposition: PCl₃ [phosphorus trichloride], with no inhibitor, on two surfaces. The first is each member in turn, and the second is amorphous SiO₂ with 4.1 OH per nm²", "Selective deposition: each precursor, with no inhibitor, on two surfaces. The first is Si(100)-(2×1), with one Cl on each dimer atom, and the second is amorphous SiO₂ with 4.1 OH per nm²"], "method": "Plane-wave PAW DFT, on periodic slabs. Learned potentials quenched any glass and proposed the poses and paths, and r²SCAN+rVV10 refined the lowest, so it gives the structures, bond lengths and charges. The other functionals' energies are single points on those structures, with hybrids only where the slab has a gap. A lower pose or path may exist, and only a few sorts of first reaction were searched.", "known_errors": "Such calculations failed our test of whether they predict a measured selectivity. A kinetic rule, which we fixed beforehand, turned their energies into a call of growth on one surface, on the other, or with no selectivity. It was right for 22 of 50 published cases (44%), where always saying “no selectivity” is right for 25. Of the 25 selective cases it got 6 and had 3 backwards, and it called 9 of the other 25 selective. Where all the functionals agreed it was right for 19 of 38. On 24 further cases it got 11, as does that same guess. This tests the slabs, the energies and that rule together, and says nothing of any one energy's accuracy. The simpler comparisons of rates that are given here weren't tested themselves, and neither they nor the methods' agreement should be read as a forecast of whether or where a film grows. Each surface is one small, ideal patch, which is taken to stay as it is. A rate is that of the most reactive site that was found, however scarce, so a face with few such sites can seem as reactive as one with many. Steps, grain boundaries, dirt, later reactions, the precursor's decomposition in the gas and the growth of nuclei are left out, so a ratio of first steps' rates isn't a film's selectivity. This method's transition states missed our check against measurements: r²SCAN+rVV10 put 18 of 19, mostly of small molecules on silicon and metals, lower against the gas than experiments do, and was off by 0.38 eV on average (76% of their mean size, or 3.7 decades in a rate at 250 °C), and rev-vdW-DF2 by 0.30 eV (59%). A second check judged r²SCAN+rVV10's mean errors by pass marks that we fixed beforehand. Its measurements are mostly of small molecules, and its desorptions mostly of weakly bound ones, near 200 K. The 55 free-energy barriers to desorption from metals were 22% off, mostly too high, which passes, but is no better than guessing one value for all (rev-vdW-DF2 was 30% off, mostly too low, and misses). Without Au and Ag r²SCAN+rVV10's error is 32%, which would miss. The 31 on bare oxides and graphite were 18% off, which passes (rev-vdW-DF2 was 29% off, and misses). The 20 prefactors of desorption were 1.5 decades off, mostly too high, which only just passes, but is no better than guessing one value for all. The 16 free-energy barriers to a first reaction on metals were 26% off, mostly too low, which misses (rev-vdW-DF2 was 26% off, mostly too low, and misses). The 14 free-energy barriers to a layer's decomposition on metals were 51% off, mostly too high, which misses, and is no better than guessing one value for all (rev-vdW-DF2 was 50% off, and misses). The worst was four times too high, in a perfect layer that left its fragments no free site, and 3 more layers gave no value. The 10 chances that a precursor reacts at a collision were 4.2 decades off, too high in 8, which misses, and is no better than guessing one value for all (rev-vdW-DF2 was 4.0 decades off, too high in 8, and misses). About half of those references are our estimates from the dose that saturates a face, whereas the calculation is for its best site. The 12 chances that H₂ or CH₄ reacts at a collision with a metal were 1.6 decades off, too high in 12, which passes (rev-vdW-DF2 was 1.0 decades off, too high in 10, and passes). The 43 full layers' densities were 27% off, which misses. On metals the outcome was right for 42 of 43 molecules that react on heating, and 18 of 27 that leave whole, which misses. Another 5 of its slowest cases hadn't ended. No rate was checked for a precursor of Mo, Ru or Hf, on a native oxide, or for any precursor on a layer. The SiO₂ slab isn't in its lowest form. The values here count from the slab as it was prepared, unless they say otherwise.", "definitions": "Energies are electronic ones, in eV, with no zero-point term. A binding energy, a top and a reaction energy count from the surface and the molecule apart, and are negative where they lie lower. A reaction's top is its highest saddle, or what stands in for one, and its products may lie higher still. Its barrier is that top above the whole molecule's bound state, as it's given. No barrier was searched between that state and the gas or a path's start, so the desorption barrier is taken as the binding's size. A reaction's values are those of the site where its path was followed, and its product may lie lower at another. A table of the fastest reaction's rates takes each method's own fastest at each temperature. A star marks what is bound to the surface, and ·H a molecule or ligand that has taken up a hydrogen.", "rates": {"about": "Rates are by transition-state theory, from each named method's energies on r²SCAN+rVV10's structures, with a value for each temperature. The spread is the range of the methods' logarithms. rev-vdW-DF2 and optB88-vdW are close kin, so their agreement shows little. Gases are ideal, with their translation, rigid rotation, symmetry number and spin. Calculated vibrations are r²SCAN+rVV10's harmonic ones, of the whole molecule and of the surface's light atoms that it engages. A small imaginary one counts as real, and any under 50 cm⁻¹ is raised to that. Every site is taken to cover 0.2 nm², to match the calculated one, to ignore its neighbours and to trap each molecule that strikes it while it's empty. Desorption follows from that by detailed balance. “At once” marks a constant over kT/h, about 10¹³ s⁻¹, where this theory fails and no spread is given. A reaction's rate is how fast an unreacted site is converted for good, if that were its only reaction. A product can fall back until its by-product leaves, or until a further step uses it up, which is assumed to take a second. Only the time that a site spends unreacted is counted, so a rate can exceed that step's. The rate includes the wait for a molecule, so it can't exceed the collisions, and methods that all reach that limit may still differ on the barrier. Tunnelling, other conformers and a weakly bound molecule's free gliding are left out, so the spread isn't the whole error. These are single steps on an ideal face, and not rates of growth.", "celsius": [400, 500, 600], "pressures_Pa": {"precursor": 10}}, "surfaces": {"Cl-terminated Si": {"is": "Si(100)-(2×1), with one Cl on each dimer atom", "slab's_band_edges_from_the_vacuum_eV": {"r²SCAN+rVV10": {"highest_filled": -6.22, "lowest_empty": -4.71}, "HSE06-D3(BJ)": {"highest_filled": -6.55, "lowest_empty": -4.6}}}, "SiO₂": {"is": "amorphous SiO₂ with 4.1 OH per nm²", "note": "This is one patch of 1.5 nm² of one glass, whose sites differ from each other and from other patches'. It has strained small rings, and hollows about 5 Å deep.", "slab's_band_edges_from_the_vacuum_eV": {"r²SCAN+rVV10": {"highest_filled": -8.15, "lowest_empty": -1.93}, "HSE06-D3(BJ)": {"highest_filled": -9.09, "lowest_empty": -1.75}}}}, "precursor_on_the_clean_surfaces": {"Cl-terminated Si": {"cell": "1.18 nm², 80 atoms before the gas, 2×2 k-points and 510 eV", "whole_molecule": {"held_by": "no bond or hydrogen bond, going by distances", "shortest_distances_Å": {"its P to the face's Cl": 3.54}, "binding_energy_eV": {"r²SCAN+rVV10": -0.29, "rev-vdW-DF2": -0.27, "optB88-vdW": -0.39, "HSE06-D3(BJ)": -0.36, "ωB97M-V": -0.34, "spread": "0.12 eV (41%)"}, "vibrations": "calculated", "desorption": {"log10_rate_constant_per_second": {"r²SCAN+rVV10": ["at once", "at once", "at once"], "rev-vdW-DF2": ["at once", "at once", "at once"], "optB88-vdW": ["at once", "at once", "at once"], "HSE06-D3(BJ)": ["at once", "at once", "at once"], "ωB97M-V": ["at once", "at once", "at once"]}}}, "fastest_reaction_by_r²SCAN+rVV10_at_500_C": {"equation": "PCl₃ → PCl₂* + Cl*, opening one of the face's Si–Si bonds", "doubts": ["Some of these results are doubtful; see the notes after them."], "sort": "scission of its P–Cl bond", "lengths_at_its_top_Å": {"P–Cl, parting": 3.25, "Si–Si, parting": 3.7, "P–Si, forming": 3.48, "Cl–Si, forming": 2.08}, "barrier_eV": {"r²SCAN+rVV10": 2.25, "rev-vdW-DF2": 2.24, "optB88-vdW": 2.19, "HSE06-D3(BJ)": 2.27, "spread": "0.08 eV (4%)"}, "top_eV": {"r²SCAN+rVV10": 1.96, "rev-vdW-DF2": 1.97, "optB88-vdW": 1.79, "HSE06-D3(BJ)": 1.91, "spread": "0.18 eV (9%)"}, "reaction_energy_eV": {"r²SCAN+rVV10": 1.09, "rev-vdW-DF2": 1.07, "optB88-vdW": 0.96, "HSE06-D3(BJ)": 0.96, "spread": "0.13 eV (12%)"}, "vibrations": "calculated", "log10_prefactor_per_second_at_500_C": 12.4, "notes_on_the_results": {"doubts": ["By r²SCAN+rVV10 at 500 °C its product mostly falls back, so its rate rests on the assumed further step, and would be higher if that is quicker."]}}, "log10_rate_of_the_fastest_reaction_per_site_per_second": {"r²SCAN+rVV10": [-22.0, -20.8, -19.9], "rev-vdW-DF2": [-21.8, -20.7, -19.8], "optB88-vdW": [-21.0, -19.9, -19.1], "HSE06-D3(BJ)": [-21.0, -20.0, -19.1], "spread": [1.0, 0.9, 0.8]}}, "SiO₂": {"cell": "1.45 nm², 101 atoms before the gas, 1×1 k-points and 540 eV", "whole_molecule": {"held_by": "no bond or hydrogen bond, going by distances", "shortest_distances_Å": {"its Cl to the face's H": 2.61}, "bader_charge_of_the_bound_molecule_e": 0.02, "binding_energy_eV": {"r²SCAN+rVV10": -0.63, "rev-vdW-DF2": -0.58, "optB88-vdW": -0.82, "HSE06-D3(BJ)": -0.75, "ωB97M-V": -0.67, "spread": "0.24 eV (38%)"}, "vibrations": "calculated", "desorption": {"log10_prefactor_per_second_at_500_C": 15.5, "log10_rate_constant_per_second": {"r²SCAN+rVV10": [12.0, 12.5, 12.8], "rev-vdW-DF2": [12.4, 12.8, 13.1], "optB88-vdW": [10.6, 11.2, 11.7], "HSE06-D3(BJ)": [11.1, 11.7, 12.1], "ωB97M-V": [11.7, 12.2, 12.6], "spread": [1.8, 1.6, 1.4]}}}, "fastest_reaction_by_r²SCAN+rVV10_at_500_C": {"equation": "O–H* + PCl₃ → O–PCl₂* + HCl", "sort": "exchange of its Cl with the face's O–H", "lengths_at_its_top_Å": {"O–H, parting": 0.97, "P–Cl, parting": 2.37, "H–Cl, forming": 2.66, "P–O, forming": 2.47}, "barrier_eV": {"r²SCAN+rVV10": 1.42, "rev-vdW-DF2": 1.31, "optB88-vdW": 1.42, "HSE06-D3(BJ)": 1.64, "ωB97M-V": 1.61, "spread": "0.33 eV (23%)"}, "top_eV": {"r²SCAN+rVV10": 0.79, "rev-vdW-DF2": 0.73, "optB88-vdW": 0.6, "HSE06-D3(BJ)": 0.89, "ωB97M-V": 0.94, "spread": "0.34 eV (43%)"}, "reaction_energy_with_the_by_product_in_the_gas_eV": {"r²SCAN+rVV10": -0.09, "rev-vdW-DF2": -0.04, "optB88-vdW": -0.13, "HSE06-D3(BJ)": -0.13, "ωB97M-V": -0.2, "spread": "0.16 eV"}, "desorption_barrier_of_the_by_product_eV": {"r²SCAN+rVV10": 0.39, "rev-vdW-DF2": 0.32, "optB88-vdW": 0.38, "HSE06-D3(BJ)": 0.36, "ωB97M-V": 0.32, "spread": "0.07 eV (18%)"}, "vibrations": "calculated", "log10_prefactor_per_second_at_500_C": 12.3}, "log10_rate_of_the_fastest_reaction_per_site_per_second": {"r²SCAN+rVV10": [-6.1, -5.2, -4.5], "rev-vdW-DF2": [-5.6, -4.8, -4.1], "optB88-vdW": [-4.6, -3.9, -3.3], "HSE06-D3(BJ)": [-6.8, -5.8, -5.0], "ωB97M-V": [-7.1, -6.1, -5.3], "spread": [2.5, 2.2, 2.0]}}}, "comparison": {"about": "These are calculated steps on ideal slabs, and no forecast of whether or where a film grows, even where the methods agree. A rule that we built on such steps called 22 of 50 published cases of selective deposition rightly (44%), where always saying “no selectivity” gets 25. What follows comes from the same states as the rates above. The precursor's uptake is how often an empty site gains it for at least a second. Where the bound molecule stays that long, every collision is assumed to count, less any that a calculated saddle before that state turns back. Otherwise it's the collisions times the chance of its likeliest reaction that leaves its central atom there. It has a range where a product can fall back or carry that atom off, or where the whole molecule, if it ignored its neighbours, would fill most sites but leaves within a second, as the further step that uses that state up takes a second or no time. Where r²SCAN+rVV10 has a by-product leave within that second, its calculated exit is the further step, and gives no range.", "log10_of_the_precursor's_uptake_on_Cl-terminated Si_over_that_on_SiO₂": {"r²SCAN+rVV10": ["-15.9 to -8.6", "-15.6 to -7.5", "-15.4 to -6.6"], "rev-vdW-DF2": ["-16.2 to -9.1", "-15.9 to -7.9", "-15.6 to -7.0"], "optB88-vdW": ["-16.4 to -8.9", "-16.0 to -7.7", "-15.8 to -6.8"], "HSE06-D3(BJ)": ["-14.3 to -7.6", "-14.2 to -6.6", "-14.1 to -5.8"], "spread": [2.1, 1.8, 1.7]}, "at_500_C": "By r²SCAN+rVV10, on Cl-terminated Si the precursor is taken up by reacting (PCl₃ → PCl₂* + Cl*, opening one of the face's Si–Si bonds), at under 10^-10 s⁻¹. On SiO₂ the precursor is taken up by reacting (O–H* + PCl₃ → O–PCl₂* + HCl), at about 10^-5 s⁻¹. Its calculated uptake is at least tenfold faster on SiO₂ by all 4 methods. It's under 10^-4 s⁻¹ on both by r²SCAN+rVV10, rev-vdW-DF2 and HSE06-D3(BJ)."}, "run_times": {"about": "Measured hours of all the calculations that this pair draws on, most of which other records share. A card is a GPU.", "programs": ["dft", "dft", "PET-MAD-S 1.6.0", "simple-dftd3 1.7"], "r²SCAN+rVV10": {"core_hours": 262.9}, "rev-vdW-DF2": {"core_hours": 5.02}, "optB88-vdW": {"core_hours": 5.6}, "HSE06-D3(BJ)": {"core_hours": 20.28}, "ωB97M-V": {"core_hours": 38.07, "card_hours": 0.01}, "searches, and other runs": {"core_hours": 44.05, "card_hours": 0.08}}}